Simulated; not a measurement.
{"formula": "Bi3TaO7", "space_group": "P-1", "property": "point defect", "of": {"defect": "Sn on Bi's site", "site": ["Bi", "2i", 0.267, 0.5361, 0.8718]}, "method": {"name": "HSE06 supercell at one k-point, with the atoms held where r²SCAN left them after a search in PBEsol, and corrected for its size", "program": "VASP 6.6.1, with our DFT code for the band gap and the permittivities, and pydefect 0.10.1 for the correction"}, "notes": ["Only the nearest neighbours are listed, so longer bonds may be left out.", "In such a compound of Bi and Ta, HSE06's gap may be too wide as well as too narrow, and the levels' depths err with it.", "The remaining notes are on the crystal's structure and ground state.", "With spin–orbit coupling a gap in r²SCAN is usually too narrow, so it needn't be nearer the real one than the gap without."], "caution": "The crystal's structure or ground state is in some doubt; see the notes after the results.", "values": {"host_band_gap_eV": 3.73, "stable_charges": [1, -1], "transition_levels": [{"charges": "+1/-1", "above_valence_band_eV": 1.47, "below_conduction_band_eV": 2.25}]}, "structure": {"cell": {"a": 6.668, "b": 6.979, "c": 7.626, "alpha": 73.2, "beta": 88.99, "gamma": 75.71}, "sites": [["Bi", "2i", 0.2596, 0.4903, 0.3798], ["Bi", "2i", 0.267, 0.5361, 0.8718], ["Bi", "2i", 0.4866, 0.0135, 0.7562], ["Ta", "1a", 0, 0, 0], ["Ta", "1b", 0, 0, 0.5], ["O", "2i", 0.0894, 0.9333, 0.7672], ["O", "2i", 0.1055, 0.6987, 0.1249], ["O", "2i", 0.1008, 0.6979, 0.5294], ["O", "2i", 0.2748, 0.0418, 0.4347], ["O", "2i", 0.2743, 0.0522, 0.0319], ["O", "2i", 0.4734, 0.3346, 0.1298], ["O", "2i", 0.4743, 0.3807, 0.689]], "relaxed_in": "r²SCAN", "starting_structure": "a guess, made by putting other elements into another crystal's structure, and relaxing or resizing it with learned potentials"}, "ground_state": {"method": "r²SCAN", "program": "our DFT code", "energy_above_hull_meV_per_atom": 0, "magnetic_order": "none"}, "notes_on_the_results": {"notes": ["Charges from +1 to −1 were calculated, in a supercell of 66 atoms whose images lie 10.0 Å apart. There, at one mean-value k-point, away from Γ, VASP relaxed eleven defect structures with PBEsol, and then, with r²SCAN, the best at each charge that the defect held. A relaxation stops, often at its first step in the second functional, once it is predicted to gain under 4 meV more in the first or 8 meV in the second, and that gain is counted. One that runs out of steps may have up to 50 meV left. The size correction (after Kumagai and Oba) uses a static permittivity of 40 to 120 by axis. Of three sites it is on the one that is lowest at a charge of −1, by 0.24 and 0.59 eV in PBEsol. Its other charges were started only there, and on another site its levels may differ.", "VASP then ran HSE06 on three of the defect's structures and on the perfect cell, with the atoms held. Those are the states that were stable in r²SCAN or might become so, and the hybrid hasn't tested any other charge. The valence-band top is the perfect cell's highest level, moved by r²SCAN's step from its k-point to the true top, and the gap of 3.7 eV is HSE06's by our DFT code. These values leave out spin–orbit coupling, which narrows the ground state's gap by 0.37 eV.", "As the Fermi level rises through the gap, the defect's charge goes from +1 to −1. (+1/−1) lies 1.47 eV above the valence-band top and 2.25 eV below the conduction-band bottom. It takes more than one electron at once (negative U), and there the charge 0 lies 0.41 eV higher.", "Counting from the valence-band top, the study from r²SCAN's energies, in the same gap, has (+1/−1) at 1.48 eV.", "At a charge of −1, it has 3 O at 2.14 to 2.24 Å, where Bi had 4 O at 2.14 to 2.60 Å (of which 1 O is now 2.87 Å away). At a charge of +1, it has 6 O at 2.03 to 2.40 Å, where Bi had 4 O at 2.14 to 2.60 Å, and lies 0.3 Å off the site.", "The remaining notes are on the crystal's structure and ground state.", "Learned potentials relaxed some other structures of this formula and put them higher, and DFT didn't calculate them, so one may still be lower.", "Without spin–orbit coupling, a wide gap in r²SCAN of an oxide of Bi is typically within about 10% of the measured edge of absorption."], "on_the_method": {"known_error": "Twenty donors' levels were 0.13 eV from measured ones on average, but the eight deeper than 0.1 eV were 0.3 off and the worst 1.2."}}, "run_times": {"this_property": ["Our DFT code, r²SCAN single point (22 atoms, 36 k-points): 19 s on 4 vCPUs (AMD EPYC).", "Our DFT code, HSE06 single point with band energies (22 atoms, 18 k-points, bands at 5 k-points): 1.8 min on 16 vCPUs (AMD EPYC).", "Our DFT code, r²SCAN single point with band energies (22 atoms, 75 k-points, bands at 4 k-points): 15 s on 16 vCPUs (Intel Xeon).", "Our DFT code, r²SCAN DFPT Γ-point phonons, permittivity and Born charges with their ground state (22 atoms, 36 k-points, further k-points of its own for the field's response): 92 s on 16 vCPUs (AMD EPYC).", "Our DFT code, r²SCAN DFPT Γ-point phonons with their ground state (22 atoms, 120 k-points): 3.4 min on 16 vCPUs (AMD EPYC).", "pydefect, finite-size charge corrections, 12 runs: 2 to 4 s each on 4 vCPUs (Intel Xeon), summing to 29 s.", "Its runs, timed or not, include those on the perfect crystal, and the semilocal search for the defect's structures."]}}